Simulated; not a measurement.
{"formula": "Au14ZnIn", "space_group": "P4/mmm", "property": "Mössbauer parameters", "of": {"nucleus": "197Au"}, "method": {"name": "r²SCAN", "program": "dft", "known_error": "Those of linear gold(I) were 11 to 38% too small, and those of square-planar gold(III) up to 1.9 mm/s off, most of all where the measured one is near zero."}, "notes": ["Spin–orbit coupling is left out, which can move the gradients at and beside Au and In. In our tests it moved some heavy elements' by next to nothing, and Bi's in Bi₂Se₃ by over half."], "caution": "Some of these results are doubtful; see the notes after them.", "values": {"sites": {"Au1": {"isomer_shift_mm_per_s": null, "quadrupole_splitting_mm_per_s": null}, "Au2": {"isomer_shift_mm_per_s": null, "quadrupole_splitting_mm_per_s": 0.27, "Vzz_1e21_V_per_m2": 2.5, "asymmetry": 0.02, "Vzz_axis": "along c"}, "Au3": {"isomer_shift_mm_per_s": null, "quadrupole_splitting_mm_per_s": -1.05, "Vzz_1e21_V_per_m2": -9.94, "asymmetry": 0.02, "Vzz_axis": "along c"}, "Au4": {"isomer_shift_mm_per_s": null, "quadrupole_splitting_mm_per_s": -0.1, "Vzz_1e21_V_per_m2": -0.91, "asymmetry": 0.71, "Vzz_axis": "at right angles to c (towards a neighbouring Au)"}, "Au5": {"isomer_shift_mm_per_s": null, "quadrupole_splitting_mm_per_s": -0.53, "Vzz_1e21_V_per_m2": -4.97, "asymmetry": 0.27, "Vzz_axis": "at right angles to c"}}}, "structure": {"cell": {"a": 5.837, "c": 8.234}, "sites": [["Au", "1a", 0, 0, 0], ["Au", "1c", 0.5, 0.5, 0], ["Au", "2e", 0, 0.5, 0.5], ["Au", "2f", 0, 0.5, 0], ["Au", "8r", 0.2465, 0.2465, 0.2534], ["Zn", "1b", 0, 0, 0.5], ["In", "1d", 0.5, 0.5, 0.5]], "relaxed_in": "r²SCAN", "starting_structure": "a calculated one from the Alexandria database"}, "ground_state": {"method": "r²SCAN", "program": "dft", "energy_above_hull_meV_per_atom": 11, "magnetic_order": "none"}, "notes_on_the_results": {"notes": ["The parameters are for atoms at rest. Velocities are for the γ ray of 77.3 keV. The splitting has the sign of eQVzz, for the ground level's tabulated quadrupole moment Q of +547 mb (Stone, IAEA, INDC(NDS)-0833, 2021). A site's number counts its element's sites in the structure's order.", "At Au1 the isomer shift comes out as −0.65 mm/s.", "At Au1 the calculation gives a quadrupole splitting of +0.01 mm/s, from Vzz = +0.081 along c and η = 0.17 (a coarser mesh of k-points changes it by 0.05 mm/s), with Vzz in 10²¹ V/m². The mesh changes the quadrupole splitting by more than its size, so it isn't given as a value.", "At Au2 the isomer shift comes out as −0.69 mm/s.", "At Au2, a coarser mesh of k-points changes the quadrupole splitting by 0.04 mm/s.", "At Au3 the isomer shift comes out as +0.08 mm/s.", "At Au4 the isomer shift comes out as −0.97 mm/s.", "At Au4, a coarser mesh of k-points changes the quadrupole splitting by 0.02 mm/s.", "At Au5 the isomer shift comes out as −0.39 mm/s.", "At Au5, a coarser mesh of k-points changes the quadrupole splitting by 0.07 mm/s.", "By Löwdin's projections in the DFT code, Au2's d orbitals hold 9.80 electrons, and dxy + dx²−y² − (dxz + dyz)/2 − dz² is 0.00, with z along the axis of Vzz; Au3's d orbitals hold 9.75 electrons, and dxy + dx²−y² − (dxz + dyz)/2 − dz² is −0.01, with z along the axis of Vzz; Au5's d orbitals hold 9.76 electrons, and dxy + dx²−y² − (dxz + dyz)/2 − dz² is −0.01, with z along the axis of Vzz. These counts move charge from anions to cations, so they compare only between sites with like neighbours, and to about 0.03 electron. A positive imbalance makes Vzz more positive, but uneven p orbitals, which aren't counted, often outweigh it.", "The isomer shift is against a source in Pt, from the density at the nucleus by a straight line that is fitted to the measured shifts of 12 sites. It misses those by nearly a fifth of their range, so the shift isn't given as a value.", "The remaining notes are on the crystal's structure and ground state.", "The crystal's relaxation began in space group Amm2 with 16 atoms in the primitive cell, and ended within 0.03 Å of the higher symmetry of space group P4/mmm."]}, "run_times": {"this_property": ["r²SCAN single point with electric field gradients (16 atoms, 640 k-points): 2.9 min on 4 vCPUs (Intel Xeon).", "r²SCAN single point with electric field gradients on a coarser k-mesh as a check (16 atoms, 300 k-points): 3.1 min on 4 vCPUs (Intel Xeon).", "r²SCAN single point (16 atoms, 864 k-points): 2.1 min on 16 vCPUs (Intel Xeon).", "Together these used 57 vCPU-minutes."]}}